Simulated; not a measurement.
{"formula": "YNiAl4Ge2", "space_group": "R-3m", "property": "vacancy", "of": {"defect": "Ge vacancy", "charge": 0}, "method": {"name": "r²SCAN supercell, relaxed in a fixed cell", "program": "dft", "known_error": "In 25 pure metals the vacancy's energy was 0.3 eV from the measured one on average and up to 1.1 eV off; no alloy or metallic compound was checked, and of magnetic compounds only two oxides, whose O vacancies were 0.3 and 0.9 eV too high."}, "notes": ["It is in a supercell of 56 atoms that repeats every 10.8 Å.", "In the compound the chemical potential of Ge is at most its element's, and wherever it is lower, the vacancy costs less by as much."], "values": {"formation_energy_with_its_atom_put_in_its_element_eV": 2.32, "the_same_with_no_atom_moved_eV": 2.42, "element_as": "Ge (space group Fd-3m)", "change_of_net_moment_muB": 0.0}, "structure": {"cell": {"a": 4.07, "c": 30.852}, "sites": [["Y", "3a", 0, 0, 0], ["Ni", "3b", 0, 0, 0.5], ["Al", "6c", 0, 0, 0.189], ["Al", "6c", 0, 0, 0.423], ["Ge", "6c", 0, 0, 0.2764]], "relaxed_in": "r²SCAN", "starting_structure": "a calculated one from the Open Quantum Materials Database"}, "ground_state": {"method": "r²SCAN", "program": "dft", "energy_above_hull_meV_per_atom": 0, "magnetic_order": "none"}, "notes_on_the_results": {"notes": ["Relaxing moves the nearest atoms: 4 Al by 0.05 Å inwards; 3 Y by 0.07 Å outwards.", "A learned potential (PET-OMat) gave DFT its first guess, and found no other low minimum by pushing the atoms around this vacancy."]}, "run_times": {"this_property": ["The learned potential PET-OMat, relaxations of a supercell with a vacancy (55 atoms, 1 defect position): 33 s on 16 vCPUs (AMD EPYC).", "r²SCAN relaxation in a fixed cell, 2 runs (3×3×3 k-mesh): 51 s (56 atoms, 4 steps) and 70 s (55 atoms, 5 steps) on 16 vCPUs (AMD EPYC).", "r²SCAN single point, 5 runs: from 26 s (8 atoms, 1,260 k-points) to 3.6 min (55 atoms, 180 k-points) on 16 vCPUs (AMD EPYC), summing to 8.6 min.", "r²SCAN single point (8 atoms, 189 k-points): 20 s on 4 vCPUs (AMD EPYC).", "Together these used 3.0 vCPU-hours.", "Its runs, timed or not, include those on the perfect crystal, but not any shared ones behind its element's energy."]}}